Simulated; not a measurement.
{"formula": "Cu3Ti4O12", "space_group": "Im-3", "property": "magnetic moments under pressure", "method": {"name": "r²SCAN, from cells of slightly less and more volume with the shape and atoms relaxed, at 0 K", "program": "dft", "known_error": "In our tests of r²SCAN on three strongly magnetic metals, the net moment's fall with pressure was within 12% of the measured one in two of them, but three times too small in YFe₂, and in 29 crystals whose d ln m/d ln V was 1 or more, another meta-GGA found no magnetic order in half, and typically differed by a factor of two in the rest."}, "notes": ["The remaining notes are on the crystal's structure and ground state.", "Without a U, r²SCAN can turn an insulating oxide or halide with moments into a metal.", "r²SCAN can give a metal moments that are too large, or that the real one lacks, and can choose the wrong order."], "caution": "Some of these results are doubtful; see the notes after them.", "structure": {"cell": {"a": 7.312}, "sites": [["Cu", "6b", 0, 0.5, 0.5], ["Ti", "8c", 0.25, 0.25, 0.25], ["O", "24g", 0, 0.177, 0.3163]], "relaxed_in": "r²SCAN", "starting_structure": "a calculated one from the Materials Project"}, "values": {"log_moment_slope_with_log_volume": 0.38, "hydrostatic_bulk_modulus_GPa": 230}, "ground_state": {"method": "r²SCAN", "program": "dft", "energy_above_hull_meV_per_atom": 62, "magnetic_order": "ferromagnetic", "kind_of_order_is_decided_in_this_method": false}, "notes_on_the_results": {"notes": ["With 2% less and more volume (steps of 0.02 in ln V), and the shape and atoms relaxed, in the same magnetic order, the pressure changes by +4.80 and −4.40 GPa, which is a bulk modulus of 230 GPa.", "The integral of the spin density's size, which is 0.06 μB per atom, changes by −0.78% when squeezed and by +0.75% when stretched, so d ln m/d ln V is 0.38. The net moment changes by −0.003 and +0.002 μB per formula unit.", "Its elastic constants didn't settle whether the structure is mechanically stable, and these results are for it with its symmetry kept.", "The remaining notes are on the crystal's structure and ground state.", "The magnetic order is undecided, since the lowest states are too close to rank with confidence."]}, "run_times": {"this_property": ["r²SCAN relaxation in a fixed cell, 3 runs (19 atoms, 8×8×8 k-mesh, spin-polarised): from 14 s (1 step) to 21 s (4 steps) on 16 vCPUs (AMD EPYC), summing to 56 s."]}}